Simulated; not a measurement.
{"step": "PFO* → PF* + O*", "face": "Rh(111)", "about": "Part of a network of reactions for the thermal atomic layer deposition of Rh on itself. The slab was cut from the crystal at rev-vdW-DF2's lattice (a = 3.811 Å), and is 6.6 Å thick, with its lowest 50% of atoms held. In rev-vdW-DF2's tests of this slab with Cl, CO and an adatom, a finer k-mesh than the energies' moved an energy of adsorption by up to 0.01 eV (0.6%), a wider cell (where the site was the same) by 0.04 eV (2.1%), and more held layers by 0.06 eV (3.0%), where the percentages are of those energies' mean size. The clean slab has no moment in rev-vdW-DF2, but r²SCAN+rVV10 has a magnetic state that is 3 meV an atom lower, which isn't used.", "method": "Plane-wave PAW DFT in our DFT code. rev-vdW-DF2 made the structures and vibrations, from starts that learned potentials proposed, and r²SCAN+rVV10, optB88-vdW and RPBE are single points on those structures. optB88-vdW is close kin to rev-vdW-DF2, so their agreement shows little, and RPBE has no dispersion, so it binds large fragments too weakly. A star marks what is adsorbed. Each fragment is alone in its cell on a clean face, where a film that grows is crowded and rough. Energies are electronic, with no zero-point energy unless they say so. The slab is Rh64, with its lowest 32 atoms held, in a cell of 1.01 nm² by 22.5 Å, with a dipole correction. Its k-mesh is 2×2 shifted for structures and 3×3 shifted for energies, which are extrapolated from a Gaussian smearing of 0.2 eV. Each energy had a search for lower electronic states. rev-vdW-DF2's also tested for a magnet, and the other methods have spin only where it found one. Wavenumbers are with the slab held still, so by the reduced mass the stretch of a bond to one of its atoms is too low, by up to about half where that atom is much the lighter. Reactants and products are each at their lowest found, and apart, from runs that aren't among those timed here. Atoms count as bonded within 1.22 times the sum of their covalent radii plus 0.1 Å, and hollows of different stacking aren't told apart.", "search": "The learned potential PET-MAD began 18 scans and 40 guesses with the bonds half made, and refined the lowest, which it also tried at 24 other places. Another learned potential climbed from 32 copies of the lowest tops. DFT tried 3 of the lowest paths, and a lower one may exist. Moves between sites and conformers are taken to be faster than the step. One calculator jumped between all these structures, which is the likely cause of any warning on its trajectory's energy.", "known_errors": ["Against 15 barriers of small molecules on Ru, Rh, Ir and NiAl, derived from measurements (three are those of functionals that match molecular beams, one of them RPBE), the mean absolute error was 0.41 eV (46% of the mean size) in rev-vdW-DF2, 0.50 (55%) in r²SCAN+rVV10, 0.35 (39%) in optB88-vdW and 0.16 (18%) in RPBE. On average rev-vdW-DF2 put the 7 from the gas 0.56 eV (77%) too low, the 5 splittings on the surface 0.29 eV (31%) too low and the 3 recombinations 0.28 eV (22%) too high. In rev-vdW-DF2, 29 differences between them of over 0.2 eV (0.87 on average) were 58% off, and 86% had the right sign. So rev-vdW-DF2 missed our pass mark (0.2 eV and 25%, with differences under 50% off and 85% right in sign). RPBE met it. Trends between faces are barely tested. No measured case had a halogen, a precursor or a large ligand, or was on Mo or a silicide.", "A random 162 steps were searched again on PET-MAD alone, about three times as hard and from another seed. In rev-vdW-DF2 its top was over 0.1 eV lower (about 14% of a typical barrier) in 24, and that much higher in 11. Only 10 of the lower ones were converged saddles that lead to the products, and those were at most 0.5 eV lower.", "As a test of the program alone, VASP made r²SCAN+rVV10 single points on the same structures for 1099 steps of smaller fragments without spin. Its barriers differed from our DFT code's by a mean 0.004 eV (0.6% of their mean size), and by at most 0.03."], "outcome": "The top is a saddle that was converged on DFT's forces, with a negative curvature along its mode. DFT relaxations from its two sides gave the structures before and after it. Those could stop at 0.05 eV/Å, so either may be a shelf and no true minimum.", "top_above_the_reactants_eV": {"rev-vdW-DF2": 1.29, "r²SCAN+rVV10": 1.4, "optB88-vdW": 1.35, "RPBE": 1.44, "range": "0.15 eV, 11% of their mean size (0.11 eV without RPBE)"}, "reaction_energy_eV": {"rev-vdW-DF2": 0.05, "r²SCAN+rVV10": 0.05, "optB88-vdW": 0.11, "RPBE": 0.19, "range": "0.14 eV, of values near zero (0.06 eV without RPBE)", "signs": "agree"}, "rates": {"about": "By transition-state theory, at kT/h over the highest in free energy of the top and the two sides, with no tunnelling, diffusion or count of equivalent paths. Where two fragments meet, a constant is per site, and is to be multiplied by both coverages. The adsorbate's atoms vibrate harmonically on a rigid slab, with imaginary modes and those under 50 cm⁻¹ raised to that, which understates the entropy of what is loosely bound.", "°C": [200, 300, 400], "forward": {"rev-vdW-DF2_zero_point_change_to_the_top_eV": -0.04, "rev-vdW-DF2_prefactor_over_the_top_at_300_°C_per_s": "4.8e+12", "log10_rate_constant_per_s": {"rev-vdW-DF2": [-0.7, 1.7, 3.4], "r²SCAN+rVV10": [-1.8, 0.7, 2.6], "optB88-vdW": [-1.3, 1.2, 2.9], "RPBE": [-2.2, 0.4, 2.3], "range": [1.5, 1.3, 1.1], "range_without_RPBE": [1.1, 1.0, 0.8]}}, "backward": {"rev-vdW-DF2_zero_point_change_to_the_top_eV": -0.02, "rev-vdW-DF2_prefactor_over_the_top_at_300_°C_per_s": "6.8e+12", "log10_rate_constant_per_s": {"rev-vdW-DF2": [-0.1, 2.1, 3.8], "r²SCAN+rVV10": [-1.4, 1.1, 2.9], "optB88-vdW": [-0.2, 2.1, 3.7], "RPBE": [-0.3, 2.0, 3.7], "range": [1.3, 1.0, 0.9], "range_without_RPBE": [1.3, 1.0, 0.9]}}}, "in_rev-vdW-DF2": {"apart": {"PFO*": "O to 1 Rh; P to 3 Rh", "PF*": "P to 3 Rh", "O*": "O to 3 Rh"}, "along_the_path": {"before": {"eV_against_the_top_on_the_structures_mesh": -1.27, "parting_O1–P2_Å": 1.55, "bonded": "O to 1 Rh; P to 3 Rh"}, "top": {"eV_against_the_top_on_the_structures_mesh": 0.0, "parting_O1–P2_Å": 2.16, "bonded": "O to 2 Rh; P to 3 Rh"}, "after": {"eV_against_the_top_on_the_structures_mesh": -0.89, "parting_O1–P2_Å": 3.1, "bonded": "O to 3 Rh; P to 3 Rh"}}, "at_the_top": {"bonds_to_the_slab_Å": {"O1–Rh(s)": [1.99, 2.07], "P2–Rh(s)": [2.19, 2.25, 2.26]}, "own_bonds_Å": {"O1–P2": 2.16, "P2–F3": 1.58}, "bader_charge_e": -0.39, "bader_charges_e": {"O1": -0.78, "P2": 1.16, "F3": -0.77}, "work_function_eV": {"clean": 5.43, "with_it": 5.63}, "d_band_centre_of_the_bonded_atoms_when_clean_eV": -1.77, "largest_move_of_a_slab_atom_Å": 0.17, "wavenumbers_cm-1": "320i 96 139 225 272 301 312 484 831", "structure_Å": "O1 0.00 0.00 1.58; P2 -2.15 -0.21 1.56; F3 -2.16 -0.38 3.14; Rh(s) -0.78 -1.19 0.08; Rh(s) 0.45 1.25 0.10; Rh(s) -3.62 -1.11 0.11; Rh(s) -2.27 1.36 0.05"}}, "run_times": ["a search for a fragment's poses with the learned potential PET-MAD (67 atoms): 473 s on 16 vCPUs (AMD EPYC).", "a search for a step's saddles with the learned potential PET-MAD (67 atoms): 904 s on 16 vCPUs (AMD EPYC).", "rev-vdW-DF2 search for a saddle and its ends in our DFT code, with the learned potential PET-MAD choosing the steps, 2 runs (67 atoms): 454 to 645 s each on 16 vCPUs (AMD EPYC).", "rev-vdW-DF2 relaxation of a slab in our DFT code (64 atoms): 27 s on 16 vCPUs (AMD EPYC).", "rev-vdW-DF2 single point on a slab in our DFT code, with a search for lower electronic states, 3 runs (64 to 67 atoms): 21 to 334 s each on 16 vCPUs (AMD EPYC).", "r²SCAN+rVV10 single point on a slab in our DFT code, with a search for lower electronic states, 2 runs (64 to 67 atoms): 103 to 206 s each on 16 vCPUs (AMD EPYC).", "optB88-vdW single point on a slab in our DFT code, with a search for lower electronic states, 2 runs (64 to 67 atoms): 43 to 58 s each on 16 vCPUs (AMD EPYC).", "RPBE single point on a slab in our DFT code, with a search for lower electronic states, 2 runs (64 to 67 atoms): 26 to 50 s each on 16 vCPUs (AMD EPYC, Intel Xeon).", "searches for saddles and their ends with a learned potential, and not DFT (67 atoms): 4 s on one shared H100.", "rev-vdW-DF2 force constants of an adsorbate by finite differences in our DFT code (67 atoms): 284 s on 16 vCPUs (AMD EPYC)."]}